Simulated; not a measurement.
{"formula": "CsLu7S11", "space_group": "Cmce", "property": "the band gap in LAK, TASK, mTASK or HLE17, semilocal stand-ins for a hybrid", "method": {"name": "a meta-GGA made for gaps, starting from the crystal as relaxed in r²SCAN+rVV10", "program": "VASP 6.6.1", "settings": {"functional": "TASK"}, "run_in": "TASK", "in_general": "Each meta-GGA is self-consistent on the ground state's structure and magnetic order, without spin–orbit coupling. Against measured gaps, our mean signed errors for s–p semiconductors and for insulators over 4.5 eV were: TASK +0.1 and −0.5 eV, mTASK +0.4 and +0.5, LAK −0.2 and −2.4, HLE17 −0.3 and −1.7, and r²SCAN −0.6 and −2.5. All were low for oxides with empty d shells, and TASK averaged −0.7 in oxides and fluorides. VASP gives the levels, and our own scripts find the band edges. Any check in GPAW calls Libxc through a wrapper of our own for LAK and HLE17, and makes some of its PAW files afresh."}, "values": {"band_gap_in_TASK_in_eV": 2.98, "excess_of_the_least_direct_gap_over_the_band_gap_in_TASK_in_eV": 0.09}, "structure": {"cell": {"a": 15.157, "b": 13.294, "c": 18.701}, "sites": [["Cs", "8f", 0, 0.0884, 0.0921], ["Lu", "8c", 0.25, 0.25, 0], ["Lu", "8d", 0.3764, 0, 0], ["Lu", "8f", 0, 0.0964, 0.6755], ["Lu", "16g", 0.127, 0.1742, 0.3269], ["Lu", "16g", 0.2434, 0.0797, 0.8409], ["S", "8e", 0.25, 0.2628, 0.25], ["S", "8f", 0, 0.0742, 0.4097], ["S", "8f", 0, 0.2377, 0.2464], ["S", "16g", 0.1263, 0.1612, 0.5824], ["S", "16g", 0.1277, 0.1727, 0.9166], ["S", "16g", 0.1294, 0.002, 0.7453], ["S", "16g", 0.2447, 0.0861, 0.4175]], "relaxed_in": "r²SCAN+rVV10", "starting_structure": "a measured one from the Crystallography Open Database"}, "notes_on_the_results": {"notes": ["Band gap in TASK, by VASP, on the structure that r²SCAN+rVV10 gave: 2.98 eV, indirect, from Γ to the zone-boundary point k = (1, 0, 0). The least direct gap is 3.06 eV, at the zone-boundary point k = (1, 0, 0). Here k is in the reciprocal axes of the conventional cell.", "Band gap in r²SCAN+rVV10 itself, by our DFT code in the ground state: 2.16 eV, indirect, from Γ to the zone-boundary point k = (1, 0, 0)."]}, "run_times": {"this_calculation": ["VASP, TASK ground state and band-edge search (76 atoms, 8 k-points): 2.3 h on 60 vCPUs (Intel Xeon)."]}}